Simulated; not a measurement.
{"formula": "Ba3Ta4O12", "space_group": "Im-3m", "property": "band gap", "method": {"name": "HSE06, without phonons or spin–orbit coupling, but for the values that name the coupling", "program": "dft", "known_error": "In our tests HSE06 closed several narrow gaps, of up to 0.3 eV, and an optical one of 0.75 eV. A zero can also be false where the real crystal has a lower symmetry."}, "notes": ["The calculation keeps the crystal's symmetry, so it could miss a gap that needs orbitals or charges to order, or atoms to pair."], "values": {"band_gap_eV": 0.0, "band_gap_with_spin_orbit_eV": 0.0}, "structure": {"cell": {"a": 8.09}, "sites": [["Ba", "6b", 0, 0.5, 0.5], ["Ta", "8c", 0.25, 0.25, 0.25], ["O", "24h", 0, 0.2538, 0.2538]], "relaxed_in": "r²SCAN", "starting_structure": "a calculated one from the Alexandria database"}, "ground_state": {"method": "r²SCAN", "program": "dft", "energy_above_hull_meV_per_atom": 26, "band_gap_eV": 0.0, "band_gap_with_spin_orbit_eV": 0.0, "magnetic_order": "none"}, "notes_on_the_results": {"notes": ["When HSE06 is made self-consistent with spin–orbit coupling, there is still no gap."]}, "run_times": {"this_property": ["HSE06 single point with band energies (19 atoms, 4×4×4 k-mesh, bands at 1 k-point): 29 s on 16 vCPUs (AMD EPYC).", "HSE06 single point (19 atoms, 4×4×4 k-mesh): 24 s on 16 vCPUs (AMD EPYC).", "r²SCAN+SOC single point with band energies (19 atoms, 5×5×5 k-mesh, with a search for the band edges over many further k-points): 12 s on 16 vCPUs (AMD EPYC).", "HSE06+SOC single point (19 atoms, 4×4×4 k-mesh): 4.4 min on 16 vCPUs (AMD EPYC).", "Together these used 88 vCPU-minutes."]}}